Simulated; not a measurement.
{"formula": "C12H12Cl4Cu2N6", "space_group": "C2/c", "property": "refractive index and optical absorption", "method": {"name": "r²SCAN+rVV10 by independent particles, moved to HSE06's gap, without excitons, local fields, phonons or spin–orbit coupling", "program": "dft", "known_error": "We have no test on magnets, and in our tests on 54 other crystals with direct gaps over 1.2 eV, it missed the refractive index measured below the gap by 3% on average."}, "notes": ["The onsets share the error of HSE06's gap. In our tests on 44 magnetic insulators of 3d metals, HSE06 missed the measured gap, mostly an edge of absorption, by 0.7 eV on average, and was usually too wide.", "Coordinates of k are in the reciprocal axes of the conventional cell.", "The remaining notes are on the crystal's structure and ground state.", "r²SCAN binds monovalent Cu in halides too weakly against divalent Cu and the metal, by 0.3 to 0.5 eV for each Cu atom in our tests against measurement. So it makes the real CuCl, CuBr and CuI unstable, and halides with less Cu too stable.", "Without a U, the gap in r²SCAN+rVV10 of a compound with moments on an open d shell can be several times too narrow.", "r²SCAN+rVV10 can choose the wrong magnetic order, or give one to a crystal that really has none."], "caution": "Some of these results are doubtful; see the notes after them.", "structure": {"cell": {"a": 15.321, "b": 7.832, "c": 15.164, "beta": 115.75}, "sites": [["Cu", "8f", 0.1318, 0.1683, 0.4071], ["C", "8f", 0.0135, 0.1869, 0.6153], ["C", "8f", 0.0303, 0.2968, 0.0699], ["C", "8f", 0.0494, 0.3414, 0.1709], ["C", "8f", 0.0755, 0.2621, 0.9388], ["C", "8f", 0.0776, 0.1682, 0.5734], ["C", "8f", 0.0974, 0.3212, 0.0326], ["N", "8f", 0.0139, 0.281, 0.2997], ["N", "8f", 0.0556, 0.2189, 0.4822], ["N", "8f", 0.1259, 0.4351, 0.2253], ["H", "8f", 0.035, 0.1392, 0.6888], ["H", "8f", 0.1285, 0.2742, 0.9099], ["H", "8f", 0.1477, 0.1085, 0.6126], ["H", "8f", 0.147, 0.4457, 0.2985], ["H", "8f", 0.1668, 0.3814, 0.0751], ["H", "8f", 0.1767, 0.4663, 0.2019], ["Cl", "8f", 0.1801, 0.0419, 0.3029], ["Cl", "8f", 0.2421, 0.4551, 0.4614]], "relaxed_in": "r²SCAN+rVV10", "starting_structure": "a measured one from the Crystallography Open Database"}, "values": {"refractive_index_at_long_wavelengths": 1.85, "electronic_permittivity": 3.41, "refractive_index_at_589_nm": 1.91, "refractive_index_at_589_nm_by_polarisation": {"along b": 1.71, "nearly perpendicular to the bc plane": 1.94, "at 6° from c": 2.08}, "birefringence_at_long_wavelengths": 0.318, "birefringence_at_589_nm": 0.371, "abbe_number": 15, "onset_of_direct_absorption_at_1_per_μm_eV": 2.91, "onset_above_band_gap_eV": 0.04, "onset_of_direct_absorption_at_10_per_μm_eV": 3.53, "direct_absorption_at_589_nm_per_μm": 0, "efficiency_of_an_ideal_solar_cell_0.5_μm_thick_by_direct_absorption_percent": 3.9}, "ground_state": {"method": "r²SCAN+rVV10", "program": "dft", "energy_above_hull_meV_per_atom": 215, "magnetic_order": "antiferromagnetic"}, "notes_on_the_results": {"notes": ["Every transition is moved up by 1.61 eV, which makes the least direct gap 2.88 eV, as in HSE06. That is also its band gap, to within 0.02 eV.", "The transition across r²SCAN+rVV10's least direct gap, at a point near k = (0.36, 0.38, −0.25), is forbidden or nearly so: its Kane energy 2|p|²/m is under 0.01 eV. The first transition at that point whose mean Kane energy is 1 eV or more lies 2.87 eV higher.", "The polarisations' onsets lie close together: their spread, from where one reaches 1 per μm to where all do, is 0.02 eV.", "Up to 10 eV, the mean ε₂, smoothed by 0.1 eV, has peaks of 1.4 at 3.6 eV, 1.6 at 4.0 eV, 3.9 at 6.0 eV and 2.3 at 7.1 eV.", "Sunlight (AM1.5G) offers 2.6 mA/cm² above the band gap of 2.87 eV, of which a film 500 nm thick on a mirror, with no reflection at its front, absorbs 1.7. With only the radiative loss of a perfect absorber with that gap, a film's efficiency would be 3.9%. That is as uncertain as the absorption near the edge.", "The shift exceeds the gap that it corrects, so the strength of the absorption near the edge is uncertain. Where that absorption is strong, the index is uncertain too, even at long wavelengths. In a magnet one shift for all transitions is crude, and those within an ion's own shell, which colour many such crystals, are missing. Its magnetic order, with its orbitals, has less symmetry than the given structure, and so adds to any difference between polarisations. Domains, or warmth, would average that part out. Local fields would lower the index and the absorption most for light polarised perpendicular to its chains.", "The remaining notes are on the crystal's structure and ground state.", "Its volume ends 5% smaller than in the measured structure from which it began. The calculation leaves out thermal and zero-point expansion."]}, "run_times": {"this_property": ["HSE06 single point with band energies (72 atoms, 12 k-points, bands at 7 k-points, spin-polarised): 1.8 min on 32 vCPUs (AMD EPYC).", "r²SCAN+rVV10 single point with independent-particle optics (72 atoms, 64 k-points, 344 bands, k·p interpolation between the k-points, spin-polarised): 4.0 min on 16 vCPUs (AMD EPYC).", "r²SCAN+rVV10 single point with independent-particle optics (72 atoms, 64 k-points, 1 k-point for the optics, 88 empty bands, spin-polarised): 4.7 min on 16 vCPUs (AMD EPYC).", "Together these used 3.2 vCPU-hours."]}}